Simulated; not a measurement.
{"formula": "CeRu4Sb12", "space_group": "Im-3", "property": "a calculation that gave no result", "of": "the elastic constants, and the bulk, shear and Young's moduli, in HSE06", "method": {"name": "small strains in HSE06, starting from the crystal as relaxed in HSE06", "program": "dft", "in_general": "The crystal is relaxed in HSE06, with D3 dispersion if its ground state is in HSE06+D3 or has layers, chains or molecules, and strained slightly along each independent direction, in its magnetic order. Each cell's atoms are relaxed on a coarse k-mesh, and r²SCAN's change of stress on a fine one corrects for that, except in magnetic, correlated or nearly gapless insulators. The moduli are Hill's means at 0 K. The DFT code relaxes the crystal and each strained cell's atoms, and gives the stresses. Our own scripts combine them and fit the constants."}, "notes": ["Its times may leave out other runs that it had begun."], "structure": {"cell": {"a": 9.268}, "sites": [["Ce", "2a", 0, 0, 0], ["Ru", "8c", 0.25, 0.25, 0.25], ["Sb", "24g", 0, 0.158, 0.3415]], "relaxed_in": "HSE06", "starting_structure": "a calculated one from the Materials Project"}, "notes_on_the_results": {"notes": ["The electrons did not reach self-consistency."]}, "run_times": {"this_calculation": ["r²SCAN relaxation in a fixed cell for the elastic constants, 7 runs (34 atoms, 5×5×5 k-mesh, spin-polarised): from 8.9 min (3 steps) to 60 min (5 steps) on 16 vCPUs, summing to 3.5 h.", "r²SCAN relaxation in a fixed cell for the elastic constants, with its SCF unconverged, 2 runs (34 atoms, 5×5×5 k-mesh, spin-polarised): 19 to 31 min each on 16 vCPUs.", "HSE06 relaxation in a fixed cell for the elastic constants, 7 runs (34 atoms, 4 k-points, spin-polarised): from 9.0 min (3 steps) to 58 min (4 steps) on 32 vCPUs, summing to 4.1 h.", "HSE06 relaxation in a fixed cell for the elastic constants, with its SCF unconverged (34 atoms, 4 k-points, spin-polarised): 2.8 min on 32 vCPUs (AMD EPYC).", "r²SCAN single point for the elastic constants, with its SCF unconverged, 5 runs (34 atoms, 4 k-points, spin-polarised): 11 to 19 min each on 4 vCPUs (Intel Xeon), summing to 66 min.", "r²SCAN single point for the elastic constants (34 atoms, 4 k-points, spin-polarised): 11 min on 4 vCPUs (Intel Xeon).", "Together these used 207 vCPU-hours."]}}